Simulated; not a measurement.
{"formula": "BaCaSn6", "space_group": "P-6m2", "property": "Mössbauer parameters", "of": {"nucleus": "119Sn"}, "method": {"name": "r²SCAN", "program": "dft", "known_error": "In our tests its isomer shifts missed 27 measured ones by 0.12 mm/s on average, and its splittings were typically a quarter off, and too large for tin(II)."}, "notes": ["The parameters are for atoms at rest. Velocities are for the γ ray of 23.87 keV. The splitting has the sign of eQVzz, for the excited level's tabulated quadrupole moment Q of −132 mb (Stone, IAEA, INDC(NDS)-0833, 2021). A site's number counts its element's sites in the structure's order.", "The isomer shift is against CaSnO₃ or SnO₂, from the density at the nucleus by a straight line that is fitted to the measured shifts of 27 sites. How well it ranks similar crystals hasn't been tested.", "Spin–orbit coupling is left out, which can move the gradients at and beside Sn. In our tests it moved some heavy elements' by next to nothing, and Bi's in Bi₂Se₃ by over half.", "Where the asymmetry is near 1, the signs and Vzz's axis say little.", "The remaining notes are on the crystal's structure and ground state.", "r²SCAN puts grey tin, the reference for Sn, about 0.1 eV per atom too far below white tin, the metal (against the real difference in Mehl et al., arXiv:2010.07168). So a metal's formation energy can be about 0.1 eV too high for each Sn atom, as our fit to measured intermetallics also finds, with a wide scatter. That changes its energy above the hull only where elemental Sn is a competing phase."], "values": {"sites": {"Sn1": {"isomer_shift_mm_per_s": 2.54, "quadrupole_splitting_mm_per_s": -0.54, "Vzz_1e21_V_per_m2": 5.77, "asymmetry": 0.89, "Vzz_axis": "along c"}, "Sn2": {"isomer_shift_mm_per_s": 2.51, "quadrupole_splitting_mm_per_s": -0.53, "Vzz_1e21_V_per_m2": 6.44, "asymmetry": 0.09, "Vzz_axis": "along c"}}, "mean_isomer_shift_mm_per_s": 2.52}, "structure": {"cell": {"a": 7.13, "c": 5.446}, "sites": [["Ba", "1a", 0, 0, 0], ["Ca", "1d", "1/3", "2/3", 0.5], ["Sn", "3j", 0.5197, 0.4803, 0], ["Sn", "3k", 0.8102, 0.1898, 0.5]], "relaxed_in": "r²SCAN", "starting_structure": "a calculated one from the Alexandria database"}, "ground_state": {"method": "r²SCAN", "program": "dft", "energy_above_hull_meV_per_atom": 97, "magnetic_order": "none"}, "notes_on_the_results": {"notes": ["By Löwdin's projections, Sn1's valence shell holds 1.55 s and 2.53 p electrons, of which the p orbital along the axis of Vzz holds 0.80 electrons, and the two across it 0.87 each on average; Sn2's valence shell holds 1.54 s and 2.54 p electrons, of which the p orbital along the axis of Vzz holds 0.77 electrons, and the two across it 0.88 each on average. These counts move charge from anions to cations, so they compare only between sites with like neighbours, and to about 0.03 electron. In our tests an imbalance of under 0.2 electron followed the gradient poorly. In a few test crystals an s electron was worth about +3.6 mm/s of shift, and a p electron −0.4."]}, "run_times": {"this_property": ["r²SCAN single point with electric field gradients (8 atoms, 2,160 k-points): 14 s on 16 vCPUs (AMD EPYC).", "r²SCAN single point with electric field gradients (8 atoms, 972 k-points): 37 s on 4 vCPUs (Intel Xeon).", "r²SCAN single point (8 atoms, 441 k-points): 31 s on 4 vCPUs (Intel Xeon).", "Together these used 8.3 vCPU-minutes."]}}